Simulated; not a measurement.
{"formula": "Ba3Au2Si4", "space_group": "C2/m", "property": "Mössbauer parameters", "of": {"nucleus": "197Au"}, "method": {"name": "r²SCAN", "program": "dft", "known_error": "Those of linear gold(I) were 11 to 38% too small, and those of square-planar gold(III) up to 1.9 mm/s off, most of all where the measured one is near zero."}, "notes": ["Spin–orbit coupling is left out, which can move the gradients at and beside Au. In our tests it moved some heavy elements' by next to nothing, and Bi's in Bi₂Se₃ by over half.", "The line was fitted to shifts from −1.47 to +2.45 mm/s, so one outside that range may be further off."], "values": {"sites": {"Au": {"isomer_shift_mm_per_s": null, "quadrupole_splitting_mm_per_s": 4.13, "Vzz_1e21_V_per_m2": 38.6, "asymmetry": 0.23, "Vzz_axis": "at 90° to its shortest bond (to Si)"}}}, "structure": {"cell": {"a": 12.559, "b": 4.255, "c": 9.011, "beta": 93.11}, "sites": [["Ba", "2a", 0, 0, 0], ["Ba", "4i", 0.3324, 0, 0.3328], ["Au", "4i", 0.3902, 0, 0.7212], ["Si", "4i", 0.051, 0, 0.3935], ["Si", "4i", 0.2779, 0, 0.9422]], "relaxed_in": "r²SCAN", "starting_structure": "a calculated one from the Alexandria database"}, "ground_state": {"method": "r²SCAN", "program": "dft", "energy_above_hull_meV_per_atom": 43, "magnetic_order": "none"}, "notes_on_the_results": {"notes": ["The parameters are for atoms at rest. Velocities are for the γ ray of 77.3 keV. The splitting has the sign of eQVzz, for the ground level's tabulated quadrupole moment Q of +547 mb (Stone, IAEA, INDC(NDS)-0833, 2021).", "At Au the isomer shift comes out as +4.52 mm/s.", "By Löwdin's projections in the DFT code, Au's d orbitals hold 9.58 electrons, and dxy + dx²−y² − (dxz + dyz)/2 − dz² is −0.06, with z along the axis of Vzz. These counts move charge from anions to cations, so they compare only between sites with like neighbours, and to about 0.03 electron. A positive imbalance makes Vzz more positive, but uneven p orbitals, which aren't counted, often outweigh it.", "The isomer shift is against a source in Pt, from the density at the nucleus by a straight line that is fitted to the measured shifts of 12 sites. It misses those by nearly a fifth of their range, so the shift isn't given as a value."]}, "run_times": {"this_property": ["r²SCAN single point with electric field gradients (9 atoms, 1,764 k-points): 51 s on 16 vCPUs (Intel Xeon).", "r²SCAN single point with electric field gradients on a coarser k-mesh as a check (9 atoms, 750 k-points): 2.1 min on 4 vCPUs (Intel Xeon).", "r²SCAN single point (9 atoms, 384 k-points): 13 s on 16 vCPUs (AMD EPYC).", "Together these used 26 vCPU-minutes."]}}